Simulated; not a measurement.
{"formula": "Mg2P2O7", "space_group": "C2/m", "property": "point defect", "of": {"defect": "Li on Mg's site"}, "method": {"name": "DD-RSH-CAM supercell at one k-point, with the atoms held where r²SCAN left them after a search in PBEsol, and corrected for its size", "program": "VASP 6.6.1, with our DFT code for the band gap and the permittivities, and pydefect 0.10.1 for the correction", "known_error": "Four deep acceptors' levels were 0.4 to 1.2 eV deeper than measured."}, "notes": ["Charges from +1 to −1 were calculated, in a supercell of 88 atoms whose images lie 9.8 Å apart. There, at one mean-value k-point, away from Γ, VASP relaxed eight defect structures with PBEsol, and then, with r²SCAN, the best at each charge that the defect held. A relaxation stops, often at its first step in the second functional, once it is predicted to gain under 4 meV more in the first or 8 meV in the second, and that gain is counted. One that runs out of steps may have up to 50 meV left. The size correction (after Kumagai and Oba) uses a static permittivity of 6.1 to 11.6 by axis.", "Only the nearest neighbours are listed, so longer bonds may be left out.", "In our tests on nine oxides of Zn, Cd or main-group metals, DD-RSH-CAM's gap was always wider than the measured one, by 0.7 eV on average. So this gap may be too wide, and levels may lie nearer one edge or both than is given.", "The remaining notes are on the crystal's structure and ground state.", "The gap in r²SCAN is typically 20 to 30% too narrow, by our tests."], "caution": "Some of these results are doubtful; see the notes after them.", "values": {"host_band_gap_eV": 10.12, "stable_charges": [0, -1], "further_charges_may_be_stable": true, "transition_levels": [{"charges": "0/-1", "above_valence_band_eV": 2.75, "below_conduction_band_eV": 7.36}]}, "structure": {"cell": {"a": 6.462, "b": 8.288, "c": 4.507, "beta": 103.66}, "sites": [["Mg", "4g", 0, 0.3121, 0], ["P", "4i", 0.2198, 0, 0.4065], ["O", "2c", 0, 0, 0.5], ["O", "4i", 0.3811, 0, 0.7131], ["O", "8j", 0.2264, 0.1524, 0.2203]], "relaxed_in": "r²SCAN", "starting_structure": "a calculated one from the Materials Project"}, "ground_state": {"method": "r²SCAN", "program": "our DFT code", "energy_above_hull_meV_per_atom": 0, "magnetic_order": "none"}, "notes_on_the_results": {"notes": ["VASP then ran DD-RSH-CAM on three of the defect's structures and on the perfect cell, with the atoms held. Those are the states that were stable in r²SCAN or might become so, and the hybrid hasn't tested any other charge. The valence-band top is the perfect cell's highest level, moved by r²SCAN's step from its k-point to the true top, and the gap of 10.1 eV is DD-RSH-CAM's by our DFT code. DD-RSH-CAM's share of exact exchange falls from 100% at short range to 38% at long range, which is the inverse of the crystal's electronic permittivity, and is half way between at 0.3 Å.", "As the Fermi level rises through the gap, the defect's charge goes from 0 to −1. (0/−1) lies 2.75 eV above the valence-band top and 7.36 eV below the conduction-band bottom. No positive state was found to be stable in the gap (but no starting structure put a second hole into the first one's distortion).", "Counting from the valence-band top, the study from r²SCAN's energies, in HSE06's gap of 7.5 eV, has (0/−1) at 1.83 eV. That puts (0/−1) 5.66 eV below HSE06's conduction-band bottom. That study's energy at a charge of 0 isn't plain r²SCAN's, whose self-interaction tends to spread a carrier. The trapped hole's energy is taken from its orbital, as calculated in the same structure without that carrier.", "At a charge of −1, it has 4 O at 2.04 to 2.08 Å, where Mg had 6 O at 2.05 to 2.24 Å (of which 2 O are now 2.50 to 2.56 Å away). At a charge of 0, with one unpaired electron and 79% of the atoms' spin on one O, it has 5 O at 1.97 to 2.29 Å, where Mg had 6 O at 2.05 to 2.24 Å (of which 1 O is now 2.94 Å away), and lies 0.3 Å off the site.", "At a charge of 0, DD-RSH-CAM leaves a force of 1.8 eV/Å, net of any in the perfect cell, on an atom, so that state might gain up to some tenths of an eV by relaxing. With self-interaction taken out, the study in r²SCAN traps a hole 1.83 eV from the valence-band top, at a charge of 0. Methods can differ by half an eV or more on such a carrier, even on one structure.", "Another form of this crystal is 4 meV per atom lower, so this one may be unstable to a distortion that this supercell can't hold."]}, "run_times": {"this_property": ["Our DFT code, r²SCAN DFPT permittivity and Born charges with their ground state (11 atoms, 80 k-points, further k-points of its own for the field's response): 8 s on 16 vCPUs (AMD EPYC).", "Our DFT code, RPA@r²SCAN dielectric matrix at one q-point with its ground state (11 atoms, 5 k-points, 1,053 empty bands, 150 eV screening cutoff): 9 s on 16 vCPUs (AMD EPYC).", "Our DFT code, DD-RSH-CAM single point (11 atoms, 48 k-points): 20 s on 16 vCPUs (AMD EPYC).", "Our DFT code, DD-RSH-CAM's screened stand-in single point with band energies (11 atoms, 48 k-points, bands at 2 k-points): 31 s on 16 vCPUs (AMD EPYC).", "Our DFT code, r²SCAN single point (11 atoms, 80 k-points): 5 s on 4 vCPUs (AMD EPYC).", "Our DFT code, HSE06 single point with band energies (11 atoms, 48 k-points, bands at 2 k-points): 16 s on 16 vCPUs (AMD EPYC).", "Our DFT code, r²SCAN single point with band energies (11 atoms, 192 k-points, bands at 4 k-points): 6 s on 4 vCPUs (AMD EPYC).", "Our DFT code, r²SCAN DFPT Γ-point phonons, permittivity and Born charges with their ground state (11 atoms, 80 k-points, further k-points of its own for the field's response): 13 s on 16 vCPUs (AMD EPYC).", "pydefect, finite-size charge corrections, 17 runs: 2 to 4 s each on 4 vCPUs, summing to 44 s.", "Its runs, timed or not, include those on the perfect crystal, and the semilocal search for the defect's structures."]}}